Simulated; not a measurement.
{"formula": "Na2NiH6", "space_group": "Fm-3m", "property": "orbital make-up of the electronic states", "method": {"name": "r²SCAN, with Löwdin's projections of the states", "program": "our DFT code", "known_error": "In our tests on 61 crystals, our DFT code and VASP agreed within 0.05 eV on a centre and 1 point on a share nine times in ten, but another choice of orbitals often changes a share by 10 to 60% of itself, and typically moves a centre by 0.1 eV, or by 0.3 for an early metal's d and 0.7 for a metal's p."}, "notes": ["Our DFT code projects the states on free atoms' orbitals, made orthogonal by Löwdin's method, and our own script averages over energy, so counts and shares are approximate.", "A shell's centre is the mean energy of the middle 80% of its filled states, over all its element's atoms, and its marks are the means around their 10% and 90% points. Its count includes its share of the bonds, so a formally empty shell has one too.", "Energies are from the valence-band top, and states are counted down to −12 eV. A shell may have gaps between its marks, so its centre is a mean and needn't be a level. Weight in a distant band can pull a mark far out, and the centre too.", "The shares of the highest filled and the lowest empty state are means over any states that are degenerate with them. Those within 0.3 eV can differ, since a flatter band nearby can outweigh that state.", "The rest of the states lies in shells that aren't named, such as most elements' outer s, or in no orbital, as between the atoms. Most metals' empty p shells aren't projected on, so their neighbours' counts and shares take in part of that weight.", "The remaining notes are on the crystal's structure and ground state.", "The gap in r²SCAN is typically 20 to 30% too narrow, by our tests."], "values": {"filled_shells": {"Ni 3d": {"electrons_per_atom": 8.7, "centre_eV": -0.87, "lower_mark_eV": -2.5, "upper_mark_eV": -0.2}, "H 1s": {"electrons_per_atom": 1.3, "centre_eV": -1.47, "lower_mark_eV": -4.5, "upper_mark_eV": -0.2}}, "shares_within_0.3_eV_of_the_valence_band_top_percent": {"Ni 3d": 65, "H 1s": 33, "the rest": 2}, "shares_within_0.3_eV_of_the_conduction_band_bottom_percent": {"H 1s": 57, "Ni 3d": 33, "the rest": 10}, "shares_of_the_highest_filled_state_percent": {"H 1s": 97, "the rest": 3}, "shares_of_the_lowest_empty_state_percent": {"H 1s": 56, "Ni 3d": 34, "the rest": 10}}, "structure": {"cell": {"a": 7.033}, "sites": [["Na", "8c", 0.25, 0.25, 0.25], ["Ni", "4a", 0, 0, 0], ["H", "24e", 0.2118, 0, 0]], "relaxed_in": "r²SCAN", "starting_structure": "a calculated one from the Alexandria database"}, "ground_state": {"method": "r²SCAN", "program": "our DFT code", "energy_above_hull_meV_per_atom": 0, "magnetic_order": "none"}, "run_times": {"this_property": ["Our DFT code, r²SCAN single point with density of states (9 atoms, 6×6×6 k-mesh, 14×14×14 k-mesh for the density of states): 12 s on 4 vCPUs (Intel Xeon)."]}}